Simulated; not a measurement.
{"reaction": "Si(nPr)(OMe)3 + H2O → Si(nPr)(OH)(OMe)2 + MeOH", "what": "Exchange of OMe in trimethoxy(propyl)silane with H2O, in the gas", "ligands": {"nPr": "propyl", "OMe": "methoxo", "OH": "hydroxo"}, "about": "Each species is calculated as one uncharged molecule in vacuum, in its lowest form found, whatever its form in a real solid, liquid or vapour. Molecules are chosen to fill series, and some have never been made.", "series": ["Exchange of OMe in Si(OMe)3Z with H2O, in the gas", "Exchange of OMe in Si(nPr)(OMe)3 with a co-reactant, in the gas"], "method": {"program": "Our DFT code, in Gaussian basis sets, with all electrons and scalar relativity (X2C).", "structures": "Shapes, conformers and spins were searched with the learned potential OrbMol-v2. The lowest few of each spin were then relaxed in PBE0-D3(BJ), which also gave the harmonic vibrations. That used x2c-TZVPPall on C and H, and the energies' basis on other atoms.", "energies": "Single points on those structures, each with a search for lower electronic states, in x2c-TZVPPall (quadruple zeta from K on) with added diffuse functions, and with no counterpoise correction. Open shells are unrestricted, and so is a singlet where that lowers it. Each species has the spin that is lowest in ωB97M-V, which is the main method. ωB97M(2) is a double hybrid.", "CCSD(T)": "On restricted Hartree–Fock orbitals, in x2c-TZVPPall, plus MP2's change on going to x2c-QZVPPall with added diffuse functions. Hf to Hg instead have cc-pwCVTZ-PP and cc-pwCVQZ-PP, with core potentials. The valence is correlated, with any shells just under it, and the rest is frozen. It isn't extrapolated to a complete basis.", "ωB97M-V in PySCF": "A repeat in a second code, PySCF, on the same structures, in def2-TZVPPD, which has core potentials beyond Kr and otherwise no relativity.", "thermal_terms": "An ideal gas at 1 bar, of rigid rotors with PBE0-D3(BJ)'s unscaled harmonic vibrations. The entropy of modes under about 100 cm⁻¹ is damped by Grimme's formula. Only one conformer counts, so entropies and free energies of floppy molecules are rough. All the methods share these terms, and the spin–orbit shift.", "charges_and_bond_orders": "Intrinsic charges and spin populations come from our DFT code's own form of intrinsic atomic orbitals, and bond orders are Wiberg–Mayer indices in similar orbitals.", "spin_orbit_coupling": "Only degenerate radicals' first-order lowering is counted, from their PBE0 orbitals, or for a free atom from our DFT code's built-in PBE atom."}, "check_against_measurements": "This reaction counts as unchecked, as the check had too few cases like it. On 30 measured exchange enthalpies (nearly all the mean, per ligand, of replacing all of a centre's halides, methyls or hydrides with HF or water), ωB97M-V is off by a mean of 5 kJ/mol (11%), and passes the marks that were set beforehand.", "check_of_the_search": "Of 139 random reactions that were searched again, with 2.5 times the effort and other random starts, 0 of 263 species and 2 of 32 saddles came out over 4 kJ/mol lower. The largest fall in a barrier was 41 kJ/mol (13%). The reaction enthalpies moved by a mean of 0.1 kJ/mol (0.04%). That leaves out 1 whose repeat hadn't ended.", "products_less_reactants": {"enthalpy_at_298_K_kJ_per_mol": {"ωB97M-V": 1.4, "PBE0-D3(BJ)": 0.6, "r²SCAN-D4": 0.4, "ωB97M(2)": 1.8, "CCSD(T)": 3.0, "ωB97M-V in PySCF": 1.6}, "agreement": "The 6 values leave its sign open, as at least one is within 4 kJ/mol of zero. They span 3 kJ/mol.", "its_parts_kJ_per_mol": {"ωB97M-V electronic energy": 0.8, "spin–orbit shift": 0.0, "PBE0-D3(BJ) zero-point energy": 3.6, "heating to 298 K": -3.0}, "PBE0-D3(BJ)_entropy_at_298_K_J_per_mol_K": 15, "ωB97M-V_Gibbs_energy_at_1_bar_kJ_per_mol": {"298 K": -3, "500 K": -8, "700 K": -13}, "D3(BJ)_dispersion's_part_of_PBE0's_value_kJ_per_mol": 3.9}, "barrier": {"path": "One step, in the reactant's spin, in which one molecule of the co-reactant binds to the centre, and passes a hydrogen to the leaving ligand's donor atom. No other mechanism was searched, and one may be faster. Any complex of the two reactants isn't calculated here. Where a Lewis acid meets a base such as NH3 or H2O, the barrier from their complex can be higher by 100 kJ/mol or more.", "search": "It's the lowest found in 48 tries with the learned potential OrbMol-v2, refined in PBE0-D3(BJ). Only the potential's own saddle, which lies close by, was followed downhill to both sides.", "check_against_measurements": "This kind of step is unchecked, as the check had no such case. A check on 9 measured activation energies (of β-hydride elimination from alkyls of B, Al and Ga, and of the decay of SiH4, Si2H6 and GeH4) missed its marks, as only 5 gave a saddle in PBE0. With ωB97M-V added for such saddles, 9 of the same cases give one, and ωB97M-V is off by a mean of 10 kJ/mol (6.3%), and most on Si2H6, whose saddle lies under its products. Its changes between like molecules are 83% off, and too few are clear for a verdict.", "from_the_separate_reactants_to_the_saddle_without_tunnelling": {"enthalpy_at_298_K_kJ_per_mol": {"ωB97M-V": 91.3, "PBE0-D3(BJ)": 88.4, "r²SCAN-D4": 82.9, "ωB97M(2)": 96.5, "CCSD(T)": 98.5, "ωB97M-V in PySCF": 91.0}, "agreement": "The 6 values agree on its sign. They span 16 kJ/mol, or 17% of ωB97M-V's.", "its_parts_kJ_per_mol": {"ωB97M-V electronic energy": 95.1, "spin–orbit shift": 0.0, "PBE0-D3(BJ) zero-point energy": 4.9, "heating to 298 K": -8.8}, "PBE0-D3(BJ)_entropy_at_298_K_J_per_mol_K": -187, "ωB97M-V_Gibbs_energy_at_1_bar_kJ_per_mol": {"298 K": 147, "500 K": 182, "700 K": 216}, "D3(BJ)_dispersion's_part_of_PBE0's_value_kJ_per_mol": -14.5}, "saddle_in_PBE0-D3(BJ)": {"imaginary_wavenumber_cm⁻¹": 758, "breaking": [{"bond": "O–H", "length_Å": 1.296, "order": 0.33}, {"bond": "Si–O", "length_Å": 1.867, "order": 0.46}], "forming": [{"bond": "O–H", "length_Å": 1.117, "order": 0.48}, {"bond": "Si–O", "length_Å": 1.88, "order": 0.45}], "moving_hydrogen's_intrinsic_charge_e": 0.4, "centre's_intrinsic_charge_e": 1.62, "atoms_Å": "Si 0.000 0.000 0.000; C 2.204 -0.408 2.648; C 2.434 0.587 1.524; C 1.856 0.123 0.192; H 1.138 -0.538 2.840; H 2.671 -0.077 3.578; H 2.621 -1.387 2.396; H 1.996 1.549 1.800; H 3.510 0.753 1.409; H 2.195 0.783 -0.617; H 2.257 -0.859 -0.077; C -1.778 1.413 1.512; O -0.459 1.014 1.268; H -1.902 1.606 2.581; H -2.512 0.655 1.216; H -2.025 2.336 0.972; C -0.337 2.538 -1.361; O -0.745 1.186 -1.234; H -1.105 3.093 -1.901; H -0.210 2.959 -0.364; H 0.610 2.607 -1.900; C -1.318 -1.762 1.651; O -0.863 -1.368 0.382; H -0.819 -2.689 1.943; H -2.395 -1.947 1.613; H -1.121 -1.008 2.416; O 0.180 -0.744 -1.717; H -0.409 0.388 -1.939; H -0.339 -1.546 -1.794"}}, "rates": {"method": "Transition-state theory for this one path, with no tunnelling or recrossing, for a free precursor molecule in 100 Pa of the co-reactant. It's capped where the step or its reverse would outrun the collisions of hard spheres 5 Å across. Where the two bind by over about 90 kJ/mol, most of the precursor can be held as their complex, and reacts more slowly than this. It's the forward rate alone, in the high-pressure limit, so a small molecule at a reactor's pressure can be far slower, and a surface far faster. The rates aren't checked against measurements, and an error of 10 kJ/mol changes one 8-fold at 300 °C. The methods share their entropies, whose error can be tenfold too, and isn't in the spread.", "200 °C": {"log10_of_the_rate_per_s": {"ωB97M-V": -9.6, "PBE0-D3(BJ)": -9.3, "r²SCAN-D4": -8.7, "ωB97M(2)": -10.2, "CCSD(T)": -10.4}, "spread_across_methods_in_powers_of_ten": 1.7, "in_ωB97M-V": {"set_by": "the saddle", "ΔH_kJ_per_mol": 91, "log10_of_the_prefactor_of_exp(−ΔH/RT)_per_s": 0.4}}, "300 °C": {"log10_of_the_rate_per_s": {"ωB97M-V": -7.7, "PBE0-D3(BJ)": -7.4, "r²SCAN-D4": -6.9, "ωB97M(2)": -8.1, "CCSD(T)": -8.3}, "spread_across_methods_in_powers_of_ten": 1.4, "in_ωB97M-V": {"set_by": "the saddle", "ΔH_kJ_per_mol": 91, "log10_of_the_prefactor_of_exp(−ΔH/RT)_per_s": 0.6}}, "400 °C": {"log10_of_the_rate_per_s": {"ωB97M-V": -6.3, "PBE0-D3(BJ)": -6.0, "r²SCAN-D4": -5.6, "ωB97M(2)": -6.7, "CCSD(T)": -6.8}, "spread_across_methods_in_powers_of_ten": 1.2, "in_ωB97M-V": {"set_by": "the saddle", "ΔH_kJ_per_mol": 92, "log10_of_the_prefactor_of_exp(−ΔH/RT)_per_s": 0.9}}}, "species": [{"species": "Si(nPr)(OMe)3", "name": "trimethoxy(propyl)silane", "formula": "C6H16O3Si", "spin": "singlet", "starts_relaxed": {"by the learned potential": 40, "by DFT, until clearly higher": 3}, "in_PBE0-D3(BJ)": {"bonds_to_the_centre": [{"ligand": "nPr", "count": 1, "distances_Å": {"Si–C": 1.853}, "bond_order": 0.82, "relaxed_force_constant_N_per_m": 302, "ligand's_intrinsic_charge_e": -0.31}, {"ligand": "OMe", "count": 2, "distances_Å": {"Si–O": 1.631}, "bond_order": 0.78, "relaxed_force_constant_N_per_m": 480, "ligand's_intrinsic_charge_e": -0.46}, {"ligand": "OMe", "count": 1, "distances_Å": {"Si–O": 1.642}, "bond_order": 0.75, "relaxed_force_constant_N_per_m": 454, "ligand's_intrinsic_charge_e": -0.47}], "angles_degrees": {"C–Si–O": [107, 112, 113], "O–Si–O": [105, 108, 112]}, "centre's_charge_e": {"intrinsic": 1.69, "Bader": 3.17}, "dipole_moment_D": 0.99, "highest_filled_level_eV": -7.83, "orbital_gap_eV": 7.65, "zero_point_energy_kJ_per_mol": 585.2, "entropy_at_298_K_J_per_mol_K": 517, "strongest_harmonic_infrared_bands_[cm⁻¹,km/mol]": [[839, 123], [1147, 555], [1216, 248], [3017, 122], [3116, 145]], "atoms_Å": "Si 0.000 0.000 0.000; C 4.178 0.383 -0.481; C 2.714 0.771 -0.366; C 1.799 -0.428 -0.126; H 4.525 -0.109 0.431; H 4.814 1.254 -0.653; H 4.335 -0.314 -1.309; H 2.585 1.490 0.448; H 2.400 1.292 -1.276; H 1.918 -1.161 -0.934; H 2.101 -0.948 0.791; C -1.366 1.687 1.576; O -0.157 1.042 1.245; H -1.203 2.275 2.479; H -2.166 0.965 1.768; H -1.687 2.355 0.772; C -0.850 0.081 -2.552; O -0.588 0.735 -1.334; H -1.517 -0.774 -2.410; H -1.328 0.792 -3.227; H 0.074 -0.271 -3.024; C -0.758 -2.255 1.255; O -0.931 -1.337 0.202; H 0.168 -2.827 1.139; H -1.596 -2.953 1.243; H -0.737 -1.755 2.229"}}, {"species": "H2O", "name": "water", "formula": "H2O", "smiles": "O", "spin": "singlet"}, {"species": "Si(nPr)(OH)(OMe)2", "name": "hydroxydimethoxy(propyl)silane", "formula": "C5H14O3Si", "spin": "singlet", "starts_relaxed": {"by the learned potential": 48, "by DFT, until clearly higher": 3}, "in_PBE0-D3(BJ)": {"bonds_to_the_centre": [{"ligand": "nPr", "count": 1, "distances_Å": {"Si–C": 1.85}, "bond_order": 0.82, "relaxed_force_constant_N_per_m": 306, "ligand's_intrinsic_charge_e": -0.3}, {"ligand": "OH", "count": 1, "distances_Å": {"Si–O": 1.64}, "bond_order": 0.79, "relaxed_force_constant_N_per_m": 473, "ligand's_intrinsic_charge_e": -0.46}, {"ligand": "OMe", "count": 1, "distances_Å": {"Si–O": 1.645}, "bond_order": 0.75, "relaxed_force_constant_N_per_m": 450, "ligand's_intrinsic_charge_e": -0.47}, {"ligand": "OMe", "count": 1, "distances_Å": {"Si–O": 1.633}, "bond_order": 0.78, "relaxed_force_constant_N_per_m": 464, "ligand's_intrinsic_charge_e": -0.46}], "angles_degrees": {"C–Si–O": [106, 112, 113], "O–Si–O": [104, 110, 111]}, "centre's_charge_e": {"intrinsic": 1.69, "Bader": 3.17}, "dipole_moment_D": 1.49, "highest_filled_level_eV": -8.06, "orbital_gap_eV": 7.82, "zero_point_energy_kJ_per_mol": 510.4, "entropy_at_298_K_J_per_mol_K": 482, "strongest_harmonic_infrared_bands_[cm⁻¹,km/mol]": [[800, 129], [874, 239], [1147, 394], [1215, 164], [3117, 139]], "atoms_Å": "Si 0.000 0.000 0.000; C -3.990 -1.325 0.327; C -2.794 -0.486 -0.091; C -1.479 -0.997 0.492; H -4.100 -1.333 1.414; H -4.919 -0.943 -0.100; H -3.874 -2.362 0.001; H -2.949 0.551 0.219; H -2.728 -0.464 -1.184; H -1.529 -1.009 1.587; H -1.310 -2.039 0.195; O -0.097 1.553 0.517; H -0.088 2.221 -0.167; C 0.290 -0.984 -2.479; O 0.163 0.134 -1.632; H 0.514 -0.630 -3.485; H -0.637 -1.565 -2.517; H 1.100 -1.646 -2.155; C 2.600 -0.221 0.623; O 1.292 -0.745 0.666; H 2.958 -0.122 -0.407; H 3.260 -0.907 1.154; H 2.650 0.759 1.105"}}, {"species": "MeOH", "name": "methanol", "formula": "CH4O", "smiles": "CO", "spin": "singlet"}], "run_times": ["search over shapes, conformers and spins, with the learned potential OrbMol-v2, 4 runs (3 to 26 atoms): 13 to 109 s each on 4 vCPUs (AMD EPYC).", "PBE0-D3(BJ) relaxations and vibrations, in our DFT code, 2 runs (23 to 26 atoms): 87 to 113 s each on 8 vCPUs (AMD EPYC).", "single points in four functionals, with PBE0's charges and bond orders, in our DFT code, 2 runs (23 to 26 atoms): 86 to 95 s each on 8 vCPUs (AMD EPYC).", "PBE0-D3(BJ) relaxations and vibrations, in our DFT code, 2 runs (3 to 6 atoms): 7 to 16 s each on 4 vCPUs (AMD EPYC).", "single points in four functionals, with PBE0's charges and bond orders, in our DFT code, 2 runs (3 to 6 atoms): 13 to 20 s each on 4 vCPUs (AMD EPYC).", "CCSD(T) in a triple-zeta basis, and MP2 in a quadruple-zeta one, in our DFT code (26 atoms): 24 s on one H200.", "CCSD(T) in a triple-zeta basis, and MP2 in a quadruple-zeta one, in our DFT code, 2 runs (3 to 6 atoms): 3 to 5 s each on 4 vCPUs (AMD EPYC).", "CCSD(T) in a triple-zeta basis, and MP2 in a quadruple-zeta one, in our DFT code (23 atoms): 286 s on 32 vCPUs (AMD EPYC).", "search for the saddle point, with the learned potential OrbMol-v2 (29 atoms): 896 s on 4 vCPUs (AMD EPYC).", "PBE0-D3(BJ) saddle search and vibrations, in our DFT code (29 atoms): 85 s on 16 vCPUs (AMD EPYC).", "single points in four functionals, with PBE0's charges and bond orders, in our DFT code (29 atoms): 67 s on 16 vCPUs (AMD EPYC).", "CCSD(T) in a triple-zeta basis, and MP2 in a quadruple-zeta one, in our DFT code (29 atoms): 40 s on one H100."]}